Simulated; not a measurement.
{"formula": "LiRaBS3", "space_group": "P2_1/c", "property": "electric field gradients and quadrupole couplings", "method": {"name": "r²SCAN", "program": "dft", "known_error": "In our tests on 74 crystals, 83 quadrupole couplings of various elements lay typically 10% from the measured ones, and within 25% four times in five, though small ones can be far off."}, "notes": ["The gradients are for atoms at rest. Vzz is the tensor's principal value of largest size. A coupling is the size of eQVzz/h, for the isotope's tabulated quadrupole moment Q (Stone, IAEA, INDC(NDS)-0833, 2021). A site's number counts its element's sites in the structure's order.", "We haven't compared a gradient at Ra with measurement, so the known error doesn't cover it.", "The values leave out spin–orbit coupling.", "The remaining notes are on the crystal's structure and ground state.", "Nearly all the compounds of Ra from which the hull is built are copies of like elements' compounds, so a missing competing phase is likelier than usual.", "The gap in r²SCAN is typically 20 to 30% too narrow, by our tests."], "caution": "Some of these results are doubtful; see the notes after them.", "structure": {"cell": {"a": 7.733, "b": 8.809, "c": 8.923, "beta": 116.28}, "sites": [["Li", "4e", 0.1117, 0.0756, 0.2048], ["Ra", "4e", 0.3129, 0.6323, 0.1886], ["B", "4e", 0.2245, 0.1599, 0.9194], ["S", "4e", 0.0132, 0.1562, 0.7145], ["S", "4e", 0.2791, 0.5123, 0.5449], ["S", "4e", 0.3763, 0.1724, 0.4851]], "relaxed_in": "r²SCAN", "starting_structure": "a guess, made by putting other elements into another crystal's structure, with its cell estimated from like compounds, by learned potentials and a fit to DFT's volumes"}, "values": {"sites": {"Li": {"Vzz_1e21_V_per_m2": -0.042, "asymmetry": 0.31, "isotope": "7Li", "quadrupole_coupling_size_MHz": 0.041, "highest_NQR_line_MHz": 0.021}, "Ra": {"Vzz_1e21_V_per_m2": 4.91, "asymmetry": 0.78}, "B": {"Vzz_1e21_V_per_m2": 2.42, "asymmetry": 0.14, "Vzz_axis": "at 89° to its shortest bond (to S)", "isotope": "11B", "quadrupole_coupling_size_MHz": 2.37, "highest_NQR_line_MHz": 1.19}, "S1": {"Vzz_1e21_V_per_m2": 8.33, "asymmetry": 0.96, "isotope": "33S", "quadrupole_coupling_size_MHz": 14.0, "highest_NQR_line_MHz": 7.99}, "S2": {"Vzz_1e21_V_per_m2": 8.75, "asymmetry": 0.99, "isotope": "33S", "quadrupole_coupling_size_MHz": 14.7, "highest_NQR_line_MHz": 8.47}, "S3": {"Vzz_1e21_V_per_m2": 8.53, "asymmetry": 0.85, "isotope": "33S", "quadrupole_coupling_size_MHz": 14.3, "highest_NQR_line_MHz": 7.97}}}, "ground_state": {"method": "r²SCAN", "program": "dft", "energy_above_hull_meV_per_atom": 0, "magnetic_order": "none"}, "notes_on_the_results": {"notes": ["Among the atoms of B, Vzz lies along 2 different directions.", "By Löwdin's projections, B's p orbital along the axis of Vzz holds 0.62 electrons, and the two across it 0.84 each on average. These counts move charge from anions to cations, so they compare only between sites with like neighbours, and to about 0.03 electron. In our tests such counts followed large changes of a gradient, but not always those of about 10%.", "Where the asymmetry is near 1, Vzz's sign and axis say little."]}, "run_times": {"this_property": ["r²SCAN single point with electric field gradients (24 atoms, 90 k-points): 27 s on 16 vCPUs (Intel Xeon).", "r²SCAN single point (24 atoms, 90 k-points): 23 s on 16 vCPUs (Intel Xeon).", "Together these used 13 vCPU-minutes."]}}